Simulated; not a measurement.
{"formula": "BaGa", "space_group": "Pnma", "property": "relaxed structure and formation energy", "method": {"name": "r²SCAN", "program": "dft", "known_error": "On alloys and other crystals with few anions or none in our tests, it missed measured formation enthalpies by 0.05 eV per atom and volumes by 1.5% on average. Its competing phases and elements may have used any of our builds. Put on one zero, their energies agreed within 0.13 meV per atom in nine of ten, but about one magnetic run in fifty ended in another state."}, "notes": ["The hull is built from a list of measured and predicted phases of these elements, in the same method. Most of those were relaxed by a learned potential and then loosely by DFT, which in a few left the potential's cell as it was.", "The states at the Fermi level are averaged over about 0.1 eV.", "The formation energy is relative to bcc Ba and α-Ga."], "caution": "Some of these results are doubtful; see the notes after them.", "structure": {"cell": {"a": 10.767, "b": 4.587, "c": 5.679}, "sites": [["Ba", "4c", 0.154, 0.25, 0.0407], ["Ga", "4c", 0.4629, 0.25, 0.9311]], "relaxed_in": "r²SCAN", "before_relaxation": {"source": "a calculated one from the Alexandria database", "space_group": "Pnma", "cell": {"a": 11.005, "b": 4.645, "c": 5.623}, "sites": [["Ba", "4c", 0.152, 0.25, 0.0348], ["Ga", "4c", 0.4579, 0.25, 0.9361]]}}, "values": {"formation_energy_eV_per_atom": -0.455, "energy_above_hull_meV_per_atom": 33, "cohesive_energy_eV_per_atom": 2.89, "band_gap_eV": 0.0, "states_at_fermi_level_per_eV_per_atom": 0.42, "unenhanced_sommerfeld_coefficient_mJ_per_K2_per_mol_of_atoms": 0.99, "density_g_per_cm3": 4.9, "volume_Å3_per_atom": 35.06, "magnetic_order": "none", "dimensions_of_bonding": 3, "is_polar": false, "nearest_neighbours_Å": {"Ga–Ga": 2.55, "Ba–Ga": 3.38}, "neighbours": {"Ba": "5 Ga (2 at 3.38, 2 at 3.43 and 1 at 3.64 Å) and 6 Ba (2 at 4.06 and 4 at 4.19 Å)", "Ga": "2 Ga at 2.55 Å (128° apart) and 5 Ba (2 at 3.38, 2 at 3.43 and 1 at 3.64 Å)"}, "lowest_mixture_of_other_formulas": [{"formula": "Ba8Ga7", "space_group": "P2_13", "share_of_atoms": 0.577, "formation_energy_eV_per_atom": -0.468, "structure_is_from": "the Materials Project"}, {"formula": "Ba5Ga6", "space_group": "P6_3/mcm", "share_of_atoms": 0.423, "formation_energy_eV_per_atom": -0.515, "structure_is_from": "the Materials Project"}], "energy_above_that_mixture_meV_per_atom": 33}, "notes_on_the_results": {"notes": ["DFT reaches this structure both by itself and after a learned potential has taken the relaxation's first steps. No distortion of lower symmetry was looked for, except any that an order of spins or orbitals brings, so the crystal may be unstable against one.", "Another structure of this formula, one built by analogy with a form of EuGa, in space group P-1, lies 28 meV per atom below the crystal. That structure has a formation energy of −0.483 eV per atom and 33.4 Å³ per atom, and is listed with 8 atoms in its primitive cell. On its own mesh of k-points, that structure's gap is zero in r²SCAN.", "No lower state came from starting with parallel or opposed spins."]}, "run_times": {"relaxation_and_ground_state": ["The learned potential PET-MAD, first guess at the structure, which DFT may not use (8 atoms): 14 s on 4 vCPUs (Intel Xeon).", "r²SCAN single point, 18 runs (8 atoms): from 7 s (120 k-points, light settings) to 67 s (120 k-points, spin-polarised, light settings) on 4 vCPUs (Intel Xeon), summing to 7.6 min.", "r²SCAN single point, 4 runs (16 atoms, spin-polarised, light settings): from 5 s (60 k-points) to 30 s (72 k-points) on 16 vCPUs, summing to 66 s.", "r²SCAN relaxation, 7 runs (8 atoms): from 17 s (144 k-points, 5 steps) to 82 s (336 k-points, spin-polarised, 7 steps) on 16 vCPUs, summing to 3.7 min.", "r²SCAN relaxation (8 atoms, 48 k-points, 4 steps): 8 s on 4 vCPUs (Intel Xeon).", "r²SCAN single point with band energies (8 atoms, 168 k-points, bands at 164 k-points): 6 s on 16 vCPUs (AMD EPYC).", "Together these used 1.8 vCPU-hours."]}}